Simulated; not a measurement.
{"formula": "MnFe5Al4", "space_group": "Pmm2", "property": "electric field gradients and quadrupole couplings", "method": {"name": "r²SCAN", "program": "dft", "known_error": "In our tests on 74 crystals, none a known magnet or with a U, 83 quadrupole couplings lay typically 10% from the measured ones, but small ones can be far off, and in four salts with nearly degenerate d orbitals Fe's Mössbauer splittings were mostly 1.6 to 3 times too large."}, "notes": ["The gradients are for atoms at rest. Vzz is the tensor's principal value of largest size. A coupling is the size of eQVzz/h, for the isotope's tabulated quadrupole moment Q (Stone, IAEA, INDC(NDS)-0833, 2021). A site's number counts its element's sites in the structure's order.", "At Mn, Fe1, Fe2 and Fe3, a coarser mesh of k-points may change the gradient by up to a quarter, or by 0.04 × 10²¹ V/m² where it is small.", "The gradients are those of the magnetic state, whose order, uneven filling of the orbitals or slight distortion can give a site a gradient or an asymmetry that the structure's symmetry forbids. Where it makes a site's atoms differ, the largest is given. An NQR line leaves out the hyperfine field of that order, which would split it.", "The remaining notes are on the crystal's structure and ground state.", "r²SCAN puts the magnetic metals Cr, Fe and Co too low in energy beside many of their compounds, so one that has been made can seem unstable, most of all where that element is among its competing phases.", "r²SCAN can give a metal moments that are too large, or that the real one lacks, and can choose the wrong order."], "caution": "The crystal's structure or ground state is in some doubt; see the notes after the results.", "structure": {"cell": {"a": 2.622, "b": 13.083, "c": 3.736}, "sites": [["Mn", "1a", 0, 0, 0], ["Fe", "1d", 0.5, 0.5, 0.4953], ["Fe", "2h", 0.5, 0.1012, 0.4947], ["Fe", "2h", 0.5, 0.3004, 0.4968], ["Al", "2g", 0, 0.1976, 0.997], ["Al", "2g", 0, 0.3993, 0.9954]], "relaxed_in": "r²SCAN", "starting_structure": "a calculated one from the Alexandria database"}, "values": {"sites": {"Mn": {"Vzz_1e21_V_per_m2": -2.3, "asymmetry": 0.46, "isotope": "55Mn", "quadrupole_coupling_size_MHz": 18.3, "highest_NQR_line_MHz": 5.29}, "Fe1": {"Vzz_1e21_V_per_m2": 1.86, "asymmetry": 0.7}, "Fe2": {"Vzz_1e21_V_per_m2": 2.08, "asymmetry": 0.3}, "Fe3": {"Vzz_1e21_V_per_m2": 1.92, "asymmetry": 0.44}, "Al1": {"Vzz_1e21_V_per_m2": -0.8, "asymmetry": 0.61, "Vzz_axis": "at 80° to its shortest bond (to Mn)", "isotope": "27Al", "quadrupole_coupling_size_MHz": 2.83, "highest_NQR_line_MHz": 0.798}, "Al2": {"Vzz_1e21_V_per_m2": -1.04, "asymmetry": 0.21, "Vzz_axis": "along c", "isotope": "27Al", "quadrupole_coupling_size_MHz": 3.7, "highest_NQR_line_MHz": 1.1}}}, "ground_state": {"method": "r²SCAN", "program": "dft", "energy_above_hull_meV_per_atom": 81, "magnetic_order": "antiferromagnetic"}, "notes_on_the_results": {"notes": ["By Löwdin's projections, Al1's p orbital along the axis of Vzz holds 0.98 electrons, and the two across it 0.85 each on average; Al2's p orbital along the axis of Vzz holds 0.98 electrons, and the two across it 0.80 each on average. These counts move charge from anions to cations, so they compare only between sites with like neighbours, and to about 0.03 electron. In our tests an imbalance of under 0.2 electron followed the gradient poorly.", "The remaining notes are on the crystal's structure and ground state.", "The crystal's structure is within 0.1 Å of space group Pmmm.", "The crystal's relaxation began in space group P4/mmm with 10 atoms in the primitive cell, and didn't keep that symmetry.", "Against the structure on which the magnetic orders were first compared, the lowest one's relaxation strains the crystal by up to 19.6% and shifts atoms by up to 0.09 Å."]}, "run_times": {"this_property": ["r²SCAN single point with electric field gradients, 2 runs (20 atoms, spin-polarised): 39 s (360 k-points) and 77 s (728 k-points) on 16 vCPUs (AMD EPYC).", "r²SCAN single point (20 atoms, 360 k-points, spin-polarised): 66 s on 16 vCPUs (AMD EPYC).", "Together these used 49 vCPU-minutes."]}}